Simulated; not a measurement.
{"formula": "YBO3", "space_group": "P-1", "property": "electric field gradients and quadrupole couplings", "method": {"name": "r²SCAN", "program": "dft", "known_error": "In our tests on 74 crystals, 83 quadrupole couplings of various elements lay typically 10% from the measured ones, and within 25% four times in five, though small ones can be far off."}, "notes": ["The gradients are for atoms at rest. Vzz is the tensor's principal value of largest size. A coupling is the size of eQVzz/h, for the isotope's tabulated quadrupole moment Q (Stone, IAEA, INDC(NDS)-0833, 2021). A site's number counts its element's sites in the structure's order.", "The remaining notes are on the crystal's structure and ground state.", "The gap in r²SCAN is typically 20 to 30% too narrow, by our tests."], "caution": "Some of these results are doubtful; see the notes after them.", "structure": {"cell": {"a": 6.132, "b": 6.361, "c": 6.36, "alpha": 92.44, "beta": 107.81, "gamma": 107.58}, "sites": [["Y", "2i", 0.0507, 0.2699, 0.3399], ["Y", "2i", 0.4412, 0.8182, 0.2215], ["B", "2i", 0.0213, 0.2388, 0.785], ["B", "2i", 0.4828, 0.2788, 0.2664], ["O", "2i", 0.0392, 0.775, 0.027], ["O", "2i", 0.0897, 0.6446, 0.3699], ["O", "2i", 0.1531, 0.1255, 0.7179], ["O", "2i", 0.3693, 0.1282, 0.3852], ["O", "2i", 0.3832, 0.7957, 0.8396], ["O", "2i", 0.4391, 0.474, 0.2573]], "relaxed_in": "r²SCAN", "starting_structure": "a guess, made by putting other elements into another crystal's structure, and relaxing or resizing it with learned potentials"}, "values": {"sites": {"Y1": {"Vzz_1e21_V_per_m2": 7.54, "asymmetry": 0.64}, "Y2": {"Vzz_1e21_V_per_m2": -5.62, "asymmetry": 0.28}, "B1": {"Vzz_1e21_V_per_m2": 2.73, "asymmetry": 0.17, "Vzz_axis": "at 87° to its shortest bond (to O)", "isotope": "11B", "quadrupole_coupling_size_MHz": 2.68, "highest_NQR_line_MHz": 1.34}, "B2": {"Vzz_1e21_V_per_m2": 2.71, "asymmetry": 0.21, "Vzz_axis": "at 89° to its shortest bond (to O)", "isotope": "11B", "quadrupole_coupling_size_MHz": 2.66, "highest_NQR_line_MHz": 1.34}, "O1": {"Vzz_1e21_V_per_m2": -5.65, "asymmetry": 0.9, "isotope": "17O", "quadrupole_coupling_size_MHz": 3.5, "highest_NQR_line_MHz": 0.94}, "O2": {"Vzz_1e21_V_per_m2": -4.63, "asymmetry": 0.86, "isotope": "17O", "quadrupole_coupling_size_MHz": 2.87, "highest_NQR_line_MHz": 0.776}, "O3": {"Vzz_1e21_V_per_m2": 5.16, "asymmetry": 0.94, "isotope": "17O", "quadrupole_coupling_size_MHz": 3.19, "highest_NQR_line_MHz": 0.853}, "O4": {"Vzz_1e21_V_per_m2": 4.31, "asymmetry": 0.88, "isotope": "17O", "quadrupole_coupling_size_MHz": 2.67, "highest_NQR_line_MHz": 0.72}, "O5": {"Vzz_1e21_V_per_m2": -4.74, "asymmetry": 0.91, "isotope": "17O", "quadrupole_coupling_size_MHz": 2.94, "highest_NQR_line_MHz": 0.788}, "O6": {"Vzz_1e21_V_per_m2": -5.6, "asymmetry": 0.72, "isotope": "17O", "quadrupole_coupling_size_MHz": 3.47, "highest_NQR_line_MHz": 0.96}}}, "ground_state": {"method": "r²SCAN", "program": "dft", "energy_above_hull_meV_per_atom": 23, "magnetic_order": "none"}, "notes_on_the_results": {"notes": ["By Löwdin's projections, B1's p orbital along the axis of Vzz holds 0.53 electrons, and the two across it 0.65 each on average; B2's p orbital along the axis of Vzz holds 0.53 electrons, and the two across it 0.65 each on average. These counts move charge from anions to cations, so they compare only between sites with like neighbours, and to about 0.03 electron. In our tests an imbalance of under 0.2 electron followed the gradient poorly.", "Where the asymmetry is near 1, Vzz's sign and axis say little.", "The remaining notes are on the crystal's structure and ground state.", "The crystal lies 23 meV per atom above another structure of this formula, one from the Materials Project in space group Cmcm."]}, "run_times": {"this_property": ["r²SCAN single point with electric field gradients (20 atoms, 180 k-points): 11 s on 16 vCPUs (Intel Xeon).", "r²SCAN single point (20 atoms, 180 k-points): 22 s on 16 vCPUs (Intel Xeon).", "Together these used 8.8 vCPU-minutes."]}}